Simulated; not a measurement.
{"formula": "Ru2WAl", "space_group": "Fm-3m", "property": "relaxed structure and formation energy", "method": {"name": "r²SCAN", "program": "dft", "known_error": "On alloys and other crystals with few anions or none in our tests, it missed measured formation enthalpies by 0.05 eV per atom and volumes by 1.5% on average. Its competing phases and elements may have used any of our builds. Put on one zero, their energies agreed within 0.13 meV per atom in nine of ten, but about one magnetic run in fifty ended in another state."}, "notes": ["A learned potential took the relaxation's first steps, and DFT finished it. No distortion of lower symmetry was looked for, except any that an order of spins or orbitals brings, so the crystal may be unstable against one.", "The values with spin–orbit coupling rest on a further run, with no atom moved and the spins started along c. All the others leave it out.", "The hull is built from a list of measured and predicted phases of these elements, in the same method. Most of those were relaxed by a learned potential and then loosely by DFT, which in a few left the potential's cell as it was.", "In our tests the cohesive energies of 22 transition metals missed by 0.4 eV per atom on average, and a compound carries its elements' errors in proportion.", "The states at the Fermi level are averaged over about 0.1 eV.", "The formation energy is relative to hcp Ru, bcc W and fcc Al.", "Our list of phases has no other structure of this formula, so none was compared."], "caution": "Some of these results are doubtful; see the notes after them.", "values": {"formation_energy_eV_per_atom": -0.357, "energy_above_hull_meV_per_atom": 99, "cohesive_energy_eV_per_atom": 6.4, "band_gap_eV": 0.0, "states_at_fermi_level_per_eV_per_atom": 0.85, "unenhanced_sommerfeld_coefficient_mJ_per_K2_per_mol_of_atoms": 2.01, "density_g_per_cm3": 12.13, "volume_Å3_per_atom": 14.13, "magnetic_order": "ferromagnetic", "kind_of_order_is_decided_in_this_method": true, "net_moment_μB_per_formula_unit": 0.51, "formation_energy_with_spin_orbit_eV_per_atom": -0.355, "band_gap_with_spin_orbit_eV": 0.0, "states_at_fermi_level_with_spin_orbit_per_eV_per_atom": 0.85, "dimensions_of_bonding": 3, "is_polar": false, "nearest_neighbours_Å": {"Ru–Al": 2.64, "Ru–W": 2.64}, "neighbours": {"Ru": "4 W at 2.64 Å, 4 Al at 2.64 Å and 6 Ru at 3.05 Å", "W": "8 Ru at 2.64 Å and 6 Al at 3.05 Å", "Al": "8 Ru at 2.64 Å and 6 W at 3.05 Å"}, "lowest_mixture_of_other_formulas": [{"formula": "WRu4Al3", "space_group": "I4/mmm", "share_of_atoms": 0.667, "formation_energy_eV_per_atom": -0.668, "structure_is_by_analogy": true}, {"formula": "WRu3", "space_group": "P6_3/mmc", "share_of_atoms": 0.222, "formation_energy_eV_per_atom": -0.051, "structure_is_from": "the Materials Project"}, {"formula": "W", "share_of_atoms": 0.111}], "energy_above_that_mixture_meV_per_atom": 99}, "structure": {"cell": {"a": 6.092}, "sites": [["Ru", "8c", 0.25, 0.25, 0.25], ["W", "4a", 0, 0, 0], ["Al", "4b", 0.5, 0.5, 0.5]], "relaxed_in": "r²SCAN", "before_relaxation": {"source": "a calculated one from the Alexandria database", "space_group": "Fm-3m", "cell": {"a": 6.134}, "sites": [["Ru", "8c", 0.25, 0.25, 0.25], ["W", "4a", 0, 0, 0], ["Al", "4b", 0.5, 0.5, 0.5]]}}, "notes_on_the_results": {"notes": ["The relaxed crystal is itself among the listed phases, one built by analogy with a form of Ru₂CrAl.", "DFT often gives a metal weak moments that the real one lacks, so this one's may not be real."]}, "run_times": {"relaxation_and_ground_state": ["The learned potential PET-MAD, first guess at the structure, which DFT may not use (4 atoms): 12 s on 4 vCPUs (Intel Xeon).", "r²SCAN single point, 8 runs: from 6 s (4 atoms, 6×6×6 k-mesh, spin-polarised) to 25 s (8 atoms, 256 k-points, spin-polarised, light settings) on 4 vCPUs (Intel Xeon), summing to 2.0 min.", "r²SCAN relaxation, 2 runs (4 atoms): 14 s (9×9×9 k-mesh, spin-polarised, 4 steps) and 14 s (16×16×16 k-mesh, 5 steps) on 4 vCPUs (Intel Xeon).", "r²SCAN relaxation (4 atoms, 16×16×16 k-mesh, spin-polarised, 4 steps): 10 s on 16 vCPUs (Intel Xeon).", "r²SCAN single point with band energies (4 atoms, 16×16×16 k-mesh, bands at 132 k-points, spin-polarised): 25 s on 4 vCPUs (Intel Xeon).", "r²SCAN single point with density of states (4 atoms, 14×14×14 k-mesh, spin-polarised): 18 s on 4 vCPUs (Intel Xeon).", "r²SCAN+SOC single point with density of states (4 atoms, 14×14×14 k-mesh): 23 s on 16 vCPUs (Intel Xeon).", "Together these used 22 vCPU-minutes."]}}